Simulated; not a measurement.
{"formula": "C14H10O2", "space_group": "P-1", "property": "orbital make-up of the electronic states", "method": {"name": "r²SCAN+rVV10, with Löwdin's projections of the states", "program": "our DFT code", "known_error": "In our tests on 61 crystals, our DFT code and VASP agreed within 0.05 eV on a centre and 1 point on a share nine times in ten, but another choice of orbitals often changes a share by 10 to 60% of itself, and typically moves a centre by 0.1 eV, or by 0.3 for an early metal's d and 0.7 for a metal's p."}, "notes": ["Our DFT code projects the states on free atoms' orbitals, made orthogonal by Löwdin's method, and our own script averages over energy, so counts and shares are approximate.", "A shell's centre is the mean energy of the middle 80% of its filled states, over all its element's atoms, and its marks are the means around their 10% and 90% points. Its count includes its share of the bonds, so a formally empty shell has one too.", "What a shell has below the lowest energy that is counted, as in the 2s bands of N, O and F, is left out, so its count can be short.", "Energies are from the valence-band top, and states are counted down to −12 eV. A shell may have gaps between its marks, so its centre is a mean and needn't be a level. Weight in a distant band can pull a mark far out, and the centre too.", "The shares of the highest filled and the lowest empty state are means over any states that are degenerate with them. Those within 0.3 eV can differ, since a flatter band nearby can outweigh that state.", "The rest of the states lies in shells that aren't named, such as most elements' outer s, or in no orbital, as between the atoms.", "The remaining notes are on the crystal's structure and ground state.", "In a crystal of molecules, the gap in r²SCAN+rVV10 was typically 35 to 45% narrower than by G₀W₀ in our tests."], "values": {"filled_shells": {"C 2p": {"electrons_per_atom": 2.8, "centre_eV": -4.87, "lower_mark_eV": -9.6, "upper_mark_eV": -1.0}, "H 1s": {"electrons_per_atom": 0.7, "centre_eV": -5.5, "lower_mark_eV": -9.9, "upper_mark_eV": -3.1}, "O 2p": {"electrons_per_atom": 4.4, "centre_eV": -4.12, "lower_mark_eV": -8.2, "upper_mark_eV": -0.5}}, "shares_within_0.3_eV_of_the_valence_band_top_percent": {"C 2p": 75, "O 2p": 22, "H 1s": 2, "the rest": 1}, "shares_within_0.3_eV_of_the_conduction_band_bottom_percent": {"C 2p": 78, "O 2p": 17, "H 1s": 1, "the rest": 4}, "shares_of_the_highest_filled_state_percent": {"C 2p": 76, "O 2p": 21, "H 1s": 2, "the rest": 1}, "shares_of_the_lowest_empty_state_percent": {"C 2p": 79, "O 2p": 16, "H 1s": 1, "the rest": 4}}, "structure": {"cell": {"a": 8.108, "b": 8.16, "c": 8.572, "alpha": 93.87, "beta": 116.84, "gamma": 103.92}, "sites": [["C", "2i", 0.1436, 0.2906, 0.1839], ["C", "2i", 0.1727, 0.3577, 0.0516], ["C", "2i", 0.189, 0.1399, 0.2259], ["C", "2i", 0.2042, 0.904, 0.5683], ["C", "2i", 0.2193, 0.9454, 0.4192], ["C", "2i", 0.2457, 0.277, 0.9576], ["C", "2i", 0.2563, 0.7633, 0.6328], ["C", "2i", 0.257, 0.0533, 0.1325], ["C", "2i", 0.2794, 0.3576, 0.8183], ["C", "2i", 0.2857, 0.1251, -0.0007], ["C", "2i", 0.2856, 0.8474, 0.3331], ["C", "2i", 0.3013, 0.8939, 0.1772], ["C", "2i", 0.3233, 0.6633, 0.549], ["C", "2i", 0.3382, 0.7059, 0.4018], ["H", "2i", 0.0895, 0.3538, 0.2578], ["H", "2i", 0.1444, 0.4786, 0.0221], ["H", "2i", 0.1422, 0.3371, 0.6958], ["H", "2i", 0.1527, 0.9833, 0.6311], ["H", "2i", 0.2496, 0.7341, 0.7519], ["H", "2i", 0.3476, 0.0612, 0.9341], ["H", "2i", 0.3739, 0.3043, 0.7859], ["H", "2i", 0.3469, 0.4969, 0.8663], ["H", "2i", 0.3666, 0.5547, 0.6018], ["H", "2i", 0.3919, 0.6323, 0.3357], ["O", "2i", 0.1664, 0.0856, 0.3638], ["O", "2i", 0.3487, 0.8057, 0.0915]], "relaxed_in": "r²SCAN+rVV10", "starting_structure": "a measured one from the Crystallography Open Database"}, "ground_state": {"method": "r²SCAN+rVV10", "program": "our DFT code", "energy_above_hull_meV_per_atom": 187, "magnetic_order": "none"}, "notes_on_the_results": {"notes": ["The remaining notes are on the crystal's structure and ground state.", "Its volume ends 7% smaller than in the measured structure from which it began. The calculation leaves out thermal and zero-point expansion."]}, "run_times": {"this_property": ["Our DFT code, r²SCAN+rVV10 single point with density of states (52 atoms, 4×4×4 k-mesh, 448-point k-mesh for the density of states): 1.8 min on 16 vCPUs (AMD EPYC)."]}}